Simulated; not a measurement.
{"formula": "MnGe13Si17P", "space_group": "Pm", "property": "refractive index and optical absorption", "method": {"name": "r²SCAN by independent particles, moved to HSE06's gap, without excitons, local fields, phonons or spin–orbit coupling", "program": "dft", "known_error": "We have no test on magnets, and in our tests on 54 other crystals with direct gaps over 1.2 eV, it missed the refractive index measured below the gap by 3% on average."}, "notes": ["In a magnet one shift for all transitions is crude, and those within an ion's own shell, which colour many such crystals, are missing.", "HSE06 can hold up moments and open a false gap in a compound that is really a metal, as many with one d electron or a mixed valence are.", "The onsets share the error of HSE06's gap. In our tests on 44 magnetic insulators of 3d metals, HSE06 missed the measured gap, mostly an edge of absorption, by 0.7 eV on average, and was usually too wide.", "The remaining notes are on the crystal's structure and ground state.", "r²SCAN can choose the wrong magnetic order, or give one to a crystal that really has none."], "caution": "Some of these results are doubtful; see the notes after them.", "values": {"refractive_index_at_long_wavelengths": 3.72, "electronic_permittivity": 13.9, "refractive_index_at_589_nm": 4.22, "refractive_index_at_589_nm_by_polarisation": {"at 15° from c": 4.11, "along b": 4.26, "at 15° from a": 4.29}, "birefringence_at_long_wavelengths": 0.218, "birefringence_at_589_nm": 0.174, "abbe_number": null, "onset_of_direct_absorption_at_1_per_μm_eV": 0.92, "onset_above_band_gap_eV": 0.55, "onset_of_direct_absorption_at_10_per_μm_eV": 1.99, "direct_absorption_at_589_nm_per_μm": 12, "efficiency_of_an_ideal_solar_cell_0.5_μm_thick_by_direct_absorption_percent": 5.8}, "structure": {"cell": {"a": 5.581, "b": 3.918, "c": 30.916, "beta": 90.45}, "sites": [["Mn", "1a", -0.0259, 0, -0.0018], ["Ge", "1a", 0.0214, 0, 0.6246], ["Ge", "1a", 0.0327, 0, 0.8787], ["Ge", "1a", 0.0115, 0, 0.1208], ["Ge", "1a", 0.2634, 0, 0.4359], ["Ge", "1a", 0.2747, 0, 0.69], ["Ge", "1b", 0.5028, 0.5, 0.1856], ["Ge", "1b", 0.5217, 0.5, 0.9388], ["Ge", "1b", 0.5248, 0.5, 0.4358], ["Ge", "1b", 0.5343, 0.5, 0.6891], ["Ge", "1b", 0.7528, 0.5, 0.1212], ["Ge", "1b", 0.7659, 0.5, 0.2495], ["Ge", "1b", 0.7771, 0.5, 0.5012], ["Ge", "1b", 0.7876, 0.5, 0.7544], ["Si", "1a", 0.0126, 0, 0.372], ["Si", "1a", 0.037, 0, 0.7544], ["Si", "1a", 0.0271, 0, 0.5006], ["Si", "1a", 0.0167, 0, 0.2486], ["Si", "1a", 0.2542, 0, 0.1858], ["Si", "1a", 0.279, 0, 0.9434], ["Si", "1a", 0.2673, 0, 0.3109], ["Si", "1a", 0.2789, 0, 0.5623], ["Si", "1a", 0.2896, 0, 0.8159], ["Si", "1a", 0.2608, 0, 0.0573], ["Si", "1b", 0.5198, 0.5, 0.5634], ["Si", "1b", 0.5103, 0.5, 0.3118], ["Si", "1b", 0.5304, 0.5, 0.8166], ["Si", "1b", 0.4932, 0.5, 0.0591], ["Si", "1b", 0.7719, 0.5, 0.6248], ["Si", "1b", 0.7844, 0.5, 0.8778], ["Si", "1b", 0.7703, 0.5, 0.3724], ["P", "1b", 0.7466, 0.5, 0.0034]], "relaxed_in": "r²SCAN", "starting_structure": "a calculated one from the Open Quantum Materials Database"}, "ground_state": {"method": "r²SCAN", "program": "dft", "energy_above_hull_meV_per_atom": 53, "magnetic_order": "antiferromagnetic"}, "notes_on_the_results": {"notes": ["Every transition is moved up by 0.23 eV, which makes the least direct gap 0.85 eV, as in HSE06. The band gap in HSE06 is 0.37 eV, and without phonons nothing is absorbed between the two.", "The transition across r²SCAN's least direct gap is weak: its Kane energy 2|p|²/m is 0.12 eV, as a mean over polarisations. The first transition at that point whose mean Kane energy is 1 eV or more lies 0.39 eV higher.", "Some polarisation reaches 1 per μm at 0.90 eV, and at 1.20 eV all of them do, a spread of 0.30 eV. The first polarisation lies at 5° from c and the last along b, 90° apart.", "Up to 8 eV, the mean ε₂, smoothed by 0.1 eV, has a peak of 30 at 4.3 eV.", "Light of 589 nm lies above the direct gap, so the index there is the real part of a complex one, which we haven't tested and which can change fast with the wavelength. The mean index rises by 0.4016 from 656 to 486 nm, for an Abbe number of 8.0, which doesn't count, since the crystal absorbs at or near those wavelengths.", "Sunlight (AM1.5G) offers 67.3 mA/cm² above the band gap of 0.37 eV, of which a film 500 nm thick on a mirror, with no reflection at its front, absorbs 50.4 by direct transitions. With only the radiative loss of a perfect absorber with that gap, a film's efficiency would be 5.8%. With so indirect a gap a real film also absorbs with a phonon's help, as silicon does, and could be far more efficient.", "The remaining notes are on the crystal's structure and ground state.", "Calculated moments can open a gap as narrow as this crystal's in one that is really a metal, as r²SCAN's do in TaSe₂, though a real gap may also be wider."]}, "run_times": {"this_property": ["HSE06 single point with band energies, 2 runs (64 atoms, 9 k-points, spin-polarised): 7.7 min (bands at 3 k-points) and 12 min (bands at 7 k-points) on 32 vCPUs (Intel Xeon).", "HSE06 single point (64 atoms, 9 k-points, spin-polarised): 3.9 min on 32 vCPUs (Intel Xeon).", "r²SCAN single point with independent-particle optics (64 atoms, 30 k-points, 534 bands, k·p interpolation between the k-points, spin-polarised): 13 min on 16 vCPUs (Intel Xeon).", "r²SCAN single point with independent-particle optics (64 atoms, 30 k-points, 1 k-point for the optics, 99 empty bands, spin-polarised): 17 min on 16 vCPUs (Intel Xeon).", "Together these used 21 vCPU-hours."]}}